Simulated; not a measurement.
{"formula": "Ta3B4", "space_group": "Immm", "property": "plasma frequency and Fermi velocity", "method": {"name": "r²SCAN", "program": "The DFT code and BoltzTraP2 26.3.1", "known_error": "In our tests on 28 metals, its plasma frequencies missed the measured ones by 13% in the median and were mostly too high, most of all in the magnets Fe and FeSn, at 1.7 and 2.6 times the measured."}, "notes": ["BoltzTraP2 interpolated the bands from 1163 irreducible k-points. The sums over the Fermi surface are at 300 K, without spin–orbit coupling. The plasma frequency is Drude's, unscreened. All electrons are taken to have one mean free path λ, which isn't calculated. Correlations that make electrons heavier are left out."], "values": {"plasma_frequency_eV": 6.03, "rms_fermi_velocity_1e5_m_per_s": 7.71, "resistivity_times_mean_free_path_1e-16_ohm_m2": 10.8, "lowest_plasma_frequency_eV": 5.6, "highest_plasma_frequency_eV": 6.6, "resistivity_times_mean_free_path_along_best_axis_1e-16_ohm_m2": 8.9, "resistivity_times_mean_free_path_along_worst_axis_1e-16_ohm_m2": 13.0}, "structure": {"cell": {"a": 3.134, "b": 3.288, "c": 13.997}, "sites": [["Ta", "2a", 0, 0, 0], ["Ta", "4j", 0.5, 0, 0.1851], ["B", "4i", 0, 0, 0.4359], ["B", "4j", 0.5, 0, 0.3663]], "relaxed_in": "r²SCAN", "starting_structure": "a measured one from the Crystallography Open Database"}, "ground_state": {"method": "r²SCAN", "program": "dft", "energy_above_hull_meV_per_atom": 0, "magnetic_order": "none"}, "notes_on_the_results": {"notes": ["The plasma frequency is 6.60 eV along a, 5.85 along b and 5.60 along c, with a root mean square of 6.03.", "The resistivity times λ is 8.90 × 10⁻¹⁶ Ω m² along a, 11.4 along b and 13.0 along c, with a harmonic mean of 10.8."]}, "run_times": {"this_property": ["r²SCAN single point with band energies, 3 runs (7 atoms, 640 k-points): from 9 s (bands at 192 k-points) to 11 s (bands at 320 k-points) on 4 vCPUs (AMD EPYC), summing to 29 s.", "r²SCAN single point with band energies, 2 runs (7 atoms, 640 k-points): 4 s (bands at 484 k-points) and 11 s (bands at 1,163 k-points) on 16 vCPUs (AMD EPYC).", "BoltzTraP2, band interpolation and Boltzmann transport, 3 runs (7 atoms, 4 bands): from 9 s (192 irreducible k-points) to 16 s (1,163 irreducible k-points) on 4 vCPUs (AMD EPYC), summing to 36 s.", "Together these used 8.3 vCPU-minutes."]}}